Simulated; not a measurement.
{"formula": "Pu(TeO3)2", "space_group": "P2_1/c", "property": "magnetic ground state among collinear orders", "method": {"name": "r²SCAN", "program": "dft", "known_error": "On compounds of Ce, Yb and the actinides in our tests, it told rightly whether a magnet has a net moment or is an antiferromagnet in 29 of 41, and gave moments to 30 of 43 that have no magnetic order."}, "notes": ["The moments are spins alone, and a site's is that within a sphere whose radius is about 0.4 of its atom's shortest bond.", "The values with spin–orbit coupling rest on a further run, with no atom moved and the spins started along c. All the others leave it out. A small change in an actinide's spin doesn't show that the coupling matters little.", "A partly filled 5f shell has several states in r²SCAN, and a calculation can end in one that is up to 0.1 eV per atom above the lowest, with another gap and another ranking of the magnetic orders.", "The moments on plutonium are the spins alone, without the orbital moment, which opposes the spin and is usually as large or larger. The real moments on plutonium, and their order, may be quite different, or they may vanish.", "r²SCAN puts the filled 5f levels of plutonium too high and the empty ones too low, so the real gap may be much wider than r²SCAN's, as it was by 1.5 to 2 eV in our tests of three dioxides."], "caution": "Some of these results are doubtful; see the notes after them.", "values": {"magnetic_order": "ferromagnetic", "kind_of_order_is_decided_in_this_method": false, "net_moment_μB_per_formula_unit": 4.0, "magnetisation_T": 0.34, "site_moments_μB": {"Pu": 3.55}, "with_spin_orbit": {"sizes_of_spin_moments_μB": {"Pu": 3.39}, "net_spin_moment_μB_per_formula_unit": 3.84}, "without_it_on_the_same_k_points": {"sizes_of_spin_moments_μB": {"Pu": 3.55}, "net_spin_moment_μB_per_formula_unit": 4.0}, "list_of_orders": [{"order": "parallel spins", "energy_meV_per_magnetic_atom": 0}, {"order": "spins opposed in all of the Pu–Pu pairs at 3.99 Å, all at 5.53 Å and none at 6.68 Å", "energy_meV_per_magnetic_atom": 0.2}, {"order": "spins opposed in all of the Pu–Pu pairs at 3.99 Å, half at 5.53 Å and half at 6.68 Å", "energy_meV_per_magnetic_atom": 0.2}, {"order": "spins opposed in all of the Pu–Pu pairs at 3.99 Å, none at 5.53 Å and all at 6.68 Å", "energy_meV_per_magnetic_atom": 0.2}]}, "structure": {"cell": {"a": 7.009, "b": 11.153, "c": 8.504, "beta": 124.05}, "sites": [["Pu", "4e", 0.2453, 0.0913, 0.0002], ["Te", "4e", 0.2252, 0.0788, 0.4588], ["Te", "4e", 0.2999, 0.7226, 0.5719], ["O", "4e", 0.0394, 0.015, 0.7087], ["O", "4e", 0.0612, 0.2238, 0.3998], ["O", "4e", 0.1209, 0.5915, 0.5612], ["O", "4e", 0.3417, 0.1088, 0.309], ["O", "4e", 0.4906, 0.597, 0.58], ["O", "4e", 0.4747, 0.7527, 0.3343]], "relaxed_in": "r²SCAN", "starting_structure": "a measured one from the Crystallography Open Database"}, "ground_state": {"method": "r²SCAN", "program": "dft", "energy_above_hull_meV_per_atom": 6}, "notes_on_the_results": {"notes": ["By their coarse meshes of k-points, the list's energies can be several meV off.", "The lowest orders that were compared lie within 1 meV per magnetic atom of each other, so in this method the crystal would order only below about 10 K, if at all, unless other pairs of spins couple more strongly.", "The magnetic order is undecided, since the lowest states are too close to rank with confidence. One of them has opposed spins and no net moment, and the values are for another.", "This is the lowest state found from 14 collinear starts. The list's distances and energies, per Pu, are from rougher runs with fewer k-points, on the structure relaxed from parallel spins. With the full k-points, and relaxed only where that promised a gain, the best other state lies 0.1 meV per Pu higher. The gap depends on the order: in r²SCAN and on the same k-points, another state, with opposed spins and no net moment, has a gap that is 0.16 eV wider. In the rougher runs, an opposed order at +1.0 meV per Pu has a gap in r²SCAN that is 0.23 eV wider than parallel spins'. The list leaves out further states, from +0.5 up."]}}